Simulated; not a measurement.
{"formula": "Sr8La", "space_group": "I4/mmm", "property": "orbital make-up of the electronic states", "method": {"name": "r²SCAN, with Löwdin's projections of the states", "program": "our DFT code", "known_error": "In our tests on 61 crystals, our DFT code and VASP agreed within 0.05 eV on a centre and 1 point on a share nine times in ten, but another choice of orbitals often changes a share by 10 to 60% of itself, and typically moves a centre by 0.1 eV, or by 0.3 for an early metal's d and 0.7 for a metal's p."}, "notes": ["Our DFT code projects the states on free atoms' orbitals, made orthogonal by Löwdin's method, and our own script averages over energy, so counts and shares are approximate.", "A shell's centre is the mean energy of the middle 80% of its filled states, over all its element's atoms, and its marks are the means around their 10% and 90% points. Its count includes its share of the bonds, so a formally empty shell has one too.", "Energies are from the Fermi level, and states are counted down to −12 eV, or −17 for La 5d. A shell may have gaps between its marks, so its centre is a mean and needn't be a level. Weight in a distant band can pull a mark far out, and the centre too.", "Densities of states are of both spins, and are converged to about 5%, except beside narrow peaks and in dips. Those at the Fermi level are averaged over about 0.1 eV, so beside a steep edge they take in its tail.", "The rest of the states lies in shells that aren't named, such as most elements' outer s, or in no orbital, as between the atoms. Most metals' empty p shells aren't projected on, so their neighbours' counts and shares take in part of that weight.", "The empty d shell of Sr is projected on for the shares, and not for the counts.", "The d shells of Sr and La are wide enough to take in part of the neighbours' states, so their weight in the filled states and at the Fermi level can be too high.", "The f shell of La is empty in the free atom, so its count is mixed in from other states, and its weight in the filled states and at the Fermi level depends much on the projection.", "The remaining notes are on the crystal's structure and ground state.", "r²SCAN can give a metal moments that are too large, or that the real one lacks, and can choose the wrong order."], "values": {"filled_shells": {"La 5d": {"electrons_per_atom": 2.8, "centre_eV": -0.64, "lower_mark_eV": -1.4, "upper_mark_eV": -0.2}, "La 4f": {"electrons_per_atom": 0.032, "centre_eV": null}}, "states_at_the_fermi_level_per_eV_per_atom": 0.92, "mean_states_per_eV_per_atom_in_ranges_from_the_fermi_level": {"−1.5 to 0 eV": 0.94, "−0.3 to 0 eV": 0.96, "0 to 0.3 eV": 0.94, "0 to 1.5 eV": 2.5}, "shares_at_the_fermi_level_percent": {"Sr 4d": 62, "La 5d": 15, "La 4f": 1, "the rest": 23}, "states_at_the_fermi_level_per_eV_per_atom_of_its_element": {"Sr 4d": 0.64, "La 5d": 1.22, "La 4f": 0.044}}, "structure": {"cell": {"a": 12.559, "c": 6.208}, "sites": [["Sr", "8h", 0.3388, 0.3388, 0], ["Sr", "8i", 0.3272, 0, 0], ["La", "2a", 0, 0, 0]], "relaxed_in": "r²SCAN", "starting_structure": "a calculated one from the Alexandria database"}, "ground_state": {"method": "r²SCAN", "program": "our DFT code", "energy_above_hull_meV_per_atom": 52, "magnetic_order": "ferromagnetic"}, "notes_on_the_results": {"notes": ["La 4f's centre comes out at −0.43 eV, with marks at −1.2 and −0.1, but it holds too few electrons for those to be given as values.", "Within 1.5 eV of the Fermi level the density of states, per eV and atom and averaged over about 0.1 eV, is highest (5.68) at +1.40 eV. Within 1.5 eV of the Fermi level it is lowest (0.68) at −1.10 eV."]}, "run_times": {"this_property": ["Our DFT code, r²SCAN single point with density of states, 2 runs (9 atoms, 7×7×7 k-mesh, 12×12×12 k-mesh for the density of states, spin-polarised): 87 s to 3.0 min each on 16 vCPUs.", "Of these, the runs added for the analysis of the shells (methods run: r²SCAN) used 23 vCPU-minutes.", "Of these, the runs added for the analysis of the Fermi level (methods run: r²SCAN) used 47 vCPU-minutes.", "A calculation may also rest on runs that weren't added for it."]}}